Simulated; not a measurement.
{"formula": "HgSnSe", "space_group": "P3m1", "property": "Seebeck coefficient against doping and temperature", "of": {"carriers": "holes"}, "method": {"name": "Boltzmann equation at a constant relaxation time, on r²SCAN's bands with spin–orbit coupling and without rVV10", "program": "The DFT code and BoltzTraP2 26.3.1", "known_error": "In our tests on six undoped semimetals at 300 K, it had the wrong sign in four, and missed the measured coefficients by 9 to 177 μV/K. In later tests with the DFT code on ScAs and WSi₂, whose bands overlap by over 1 eV, it had the right signs, and missed their small coefficients by up to 7 μV/K. Our only test on a doped crystal whose bands overlap by over 0.1 eV in r²SCAN was Cu₃SbSe₄, which is really a semiconductor, and there it missed measured coefficients by up to 340 μV/K."}, "notes": ["BoltzTraP2 interpolated the bands from 558 k-points that symmetry leaves distinct, and misses further points near the edges by about 5 meV.", "Each mass is that of one parabolic band with as many holes and the same conductivity or Seebeck coefficient. Those are of the holes alone, and count the undoped crystal's own among them.", "The values without an axis are for grains of all orientations side by side.", "While one sign of carrier conducts, the coefficient depends on how the relaxation time changes with energy, and not on its length. The second set of values has scattering in proportion to the density of states, which in doped crystals missed measurements by more, nearly always falling short, and sometimes had the wrong sign. Among undoped semimetals it had the measured sign in CoSi, NbP, NbAs, TaAs and ScAs, but on r²SCAN's bands not in Fe₂VAl.", "Doping only moves the Fermi level in the static crystal's bands, which is crude at 10²¹ per cm³. Phonon drag and polarons are left out, and whether the crystal can be so doped or so heated isn't calculated."], "caution": "Some of these results are doubtful; see the notes after them.", "structure": {"cell": {"a": 4.23, "c": 5.324}, "sites": [["Hg", "1a", 0, 0, 0], ["Sn", "1b", "1/3", "2/3", 0.3514], ["Se", "1c", "2/3", "1/3", 0.6195]], "relaxed_in": "r²SCAN+rVV10", "starting_structure": "a calculated one from the Alexandria database"}, "values": {"net_doping_per_cm3": [1e+18, 1e+19, 1e+20, 1e+21], "seebeck_coefficient_microvolt_per_K": {"300 K": [-14, -13, -7, 24], "600 K": [-25, -24, -16, 39], "900 K": [-33, -32, -23, 44]}, "seebeck_coefficient_with_scattering_by_density_of_states_microvolt_per_K": {"300 K": [-10, -10, -11, 24], "600 K": [-7, -6, 0, 38], "900 K": [-2, -1, 5, 41]}, "seebeck_coefficient_by_axis_microvolt_per_K": {"a": {"300 K": [2, 2, 9, 25], "600 K": [3, 4, 12, 44], "900 K": [2, 2, 11, 55]}, "c": {"300 K": [-37, -37, -33, 20], "600 K": [-68, -67, -62, 23], "900 K": [-86, -85, -80, 13]}}, "conductivity_over_relaxation_time_1e18_per_ohm_m_s": {"300 K": [55, 55, 54, 81], "600 K": [63, 63, 61, 83], "900 K": [74, 73, 72, 88]}, "conductivity_over_relaxation_time_by_axis_1e18_per_ohm_m_s": {"a": {"300 K": [50, 50, 51, 94], "600 K": [57, 57, 58, 96], "900 K": [67, 67, 67, 99]}, "c": {"300 K": [66, 65, 60, 55], "600 K": [75, 75, 69, 58], "900 K": [87, 87, 81, 64]}}, "undoped_seebeck_coefficient_microvolt_per_K": {"300 K": -14, "600 K": -25, "900 K": -33}, "undoped_seebeck_coefficient_with_scattering_by_density_of_states_microvolt_per_K": {"300 K": -10, "600 K": -7, "900 K": -2}, "undoped_seebeck_coefficient_by_axis_microvolt_per_K": {"a": {"300 K": 2, "600 K": 3, "900 K": 1}, "c": {"300 K": -37, "600 K": -68, "900 K": -86}}, "undoped_conductivity_over_relaxation_time_1e18_per_ohm_m_s": {"300 K": 55, "600 K": 63, "900 K": 74}, "undoped_conductivity_over_relaxation_time_by_axis_1e18_per_ohm_m_s": {"a": {"300 K": 50, "600 K": 57, "900 K": 67}, "c": {"300 K": 66, "600 K": 75, "900 K": 87}}, "undoped_carriers_of_each_sign_per_cm3": {"300 K": 2.5e+20, "600 K": 3e+20, "900 K": 3.7e+20}, "fermi_level_below_the_valence_band_top_eV": {"300 K": [0.17, 0.17, 0.19, 0.38], "600 K": [0.18, 0.18, 0.19, 0.38], "900 K": [0.18, 0.18, 0.2, 0.38]}, "conductivity_mass_in_electron_masses": {"300 K": [0.31, 0.31, 0.31, 0.35], "600 K": [0.32, 0.32, 0.32, 0.36], "900 K": [0.33, 0.33, 0.34, 0.37]}, "seebeck_mass_in_electron_masses": {"300 K": [0.88, 0.88, 0.93, 0.86], "600 K": [0.92, 0.92, 0.93, 0.86], "900 K": [0.91, 0.91, 0.91, 0.85]}, "highest_power_factor_over_relaxation_time_1e10_W_per_m_K2_s": {"300 K": 4.6, "600 K": 13, "900 K": 17}, "doping_at_that_power_factor_per_cm3": {"300 K": 1e+21, "600 K": 1e+21, "900 K": 1e+21}, "seebeck_coefficient_at_that_power_factor_microvolt_per_K": {"300 K": 24, "600 K": 39, "900 K": 44}, "overlap_of_these_bands_eV": 0.34}, "ground_state": {"method": "r²SCAN+rVV10", "program": "dft", "energy_above_hull_meV_per_atom": 82, "magnetic_order": "none"}, "notes_on_the_results": {"notes": ["The undoped crystal's own electrons and holes change the coefficient by 10 μV/K or more up to 10²⁰ per cm³ at 300 K, up to 10²¹ at 600 K and up to 10²¹ at 900 K, and the second set's often at heavier doping and lower temperature too. Those values, of which some even have their sign reversed, hang on the overlap, and on giving electrons and holes the same relaxation time. r²SCAN can close a real gap. HSE06 gives these bands no gap.", "The bands have an overlap of 0.34 eV, against an overlap of 0.19 eV without spin–orbit coupling. A narrow gap or an overlap can change much with the method, and these results with it.", "Within 0.3 eV of their top, the valence bands have maxima at a point near k = (0, 0.08, 0.06) (one valley, in one spin–orbit branch) and at a point near k = (0, 0.2, 0.29) (6 valleys, in one spin–orbit branch, 0.17 eV lower). Here k is in the reciprocal axes of the conventional cell. Valleys with a barrier of under 15 meV between them count as one. Where the coupling parts the spins, a valley that is named for a point may lie beside it.", "If the real crystal has a gap, even HSE06 may leave it too narrow or closed, since the structure was relaxed without one, which can move the bonds that set it.", "The undoped values hang on the overlap, and the coefficient above all on the assumption that electrons and holes have the same relaxation time.", "The highest power factor is sought among the dopings of 10¹⁷ to 10²¹ per cm³ that give the coefficient the carriers' own sign, and leave the Fermi level within 0.5 eV of the overlap. At 300, 600 and 900 K it is still rising at one of those limits. At 300, 600 and 900 K its coefficient is under 100 μV/K in size, so the carriers' own conduction of heat would leave a poor thermoelectric.", "The remaining notes are on the crystal's structure and ground state.", "Another structure of this formula, one from Alexandria in space group Cmme, lies 39 meV per atom below the crystal.", "The ground state's bands, in r²SCAN+rVV10, touch or overlap only slightly, and that functional can close a real gap.", "Spin–orbit coupling takes the ground state's density of states at the Fermi level from 0.13 to 0.15 per eV per atom."]}, "run_times": {"this_property": ["r²SCAN single point, 2 runs (3 atoms): 5 s (144 k-points) and 23 s (3,159 k-points) on 4 vCPUs (AMD EPYC).", "r²SCAN single point with band energies, 4 runs (3 atoms, 486 k-points): from 8 s (bands at 35 k-points) to 30 s (bands at 887 k-points) on 4 vCPUs (AMD EPYC), summing to 63 s.", "r²SCAN+SOC single point with band energies, 3 runs (3 atoms, 800 k-points): from 11 s (bands at 60 k-points) to 19 s (bands at 259 k-points) on 16 vCPUs (AMD EPYC), summing to 49 s.", "BoltzTraP2, band interpolation and Boltzmann transport (3 atoms, 8 bands, 558 irreducible k-points): 9 s on 4 vCPUs (AMD EPYC).", "BoltzTraP2, band interpolation and search for valleys (3 atoms, 8 bands, 558 irreducible k-points): 7 s on 4 vCPUs (AMD EPYC).", "Together these used 20 vCPU-minutes."]}}